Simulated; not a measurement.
{"formula": "BaZnTi2O6", "space_group": "C2/c", "property": "orbital make-up of the electronic states", "method": {"name": "r²SCAN, with Löwdin's projections of the states", "program": "our DFT code", "known_error": "In our tests on 61 crystals, our DFT code and VASP agreed within 0.05 eV on a centre and 1 point on a share nine times in ten, but another choice of orbitals often changes a share by 10 to 60% of itself, and typically moves a centre by 0.1 eV, or by 0.3 for an early metal's d and 0.7 for a metal's p."}, "notes": ["Our DFT code projects the states on free atoms' orbitals, made orthogonal by Löwdin's method, and our own script averages over energy, so counts and shares are approximate.", "A shell's centre is the mean energy of the middle 80% of its filled states, over all its element's atoms, and its marks are the means around their 10% and 90% points. Its count includes its share of the bonds, so a formally empty shell has one too.", "What a shell has below the lowest energy that is counted, as in the 2s bands of N, O and F, is left out, so its count can be short.", "In our tests against measurement (in arXiv:1505.05245 and arXiv:2007.11150), r²SCAN put the d states of Zn and Cd 1.6 to 3.2 eV too high.", "Energies are from the valence-band top, and states are counted down to −12 eV, or −17 for Ba 5p and Zn 3d. A shell may have gaps between its marks, so its centre is a mean and needn't be a level. Weight in a distant band can pull a mark far out, and the centre too.", "The shares of the highest filled and the lowest empty state are means over any states that are degenerate with them. Those within 0.3 eV can differ, since a flatter band nearby can outweigh that state.", "The rest of the states lies in shells that aren't named, such as most elements' outer s, or in no orbital, as between the atoms. Most metals' empty p shells aren't projected on, so their neighbours' counts and shares take in part of that weight.", "The empty d shell of Ba is projected on for the shares, and not for the counts.", "The d shell of Ba is wide enough to take in part of the neighbours' states, so its weight in the filled states can be too high.", "These states are calculated without spin–orbit coupling, which would split Ba 5p.", "The remaining notes are on the crystal's structure and ground state.", "In a wide-gap oxide of Ti, V, Nb, Ta, Mo or W, the gap in r²SCAN is typically 0 to 15% below the measured edge of absorption, by our tests."], "structure": {"cell": {"a": 9.165, "b": 11.567, "c": 6.374, "beta": 114.13}, "sites": [["Ba", "4e", 0, 0.1096, 0.25], ["Zn", "4e", 0, 0.7934, 0.25], ["Ti", "8f", 0.1414, 0.4229, 0.1614], ["O", "8f", 0.0849, 0.2821, 0.0435], ["O", "8f", 0.12, 0.4609, 0.4462], ["O", "8f", 0.1427, 0.0881, 0.7056]], "relaxed_in": "r²SCAN", "starting_structure": "a calculated one from the Alexandria database"}, "values": {"filled_shells": {"Ba 5p": {"electrons_per_atom": 5.9, "centre_eV": -10.25, "lower_mark_eV": -10.4, "upper_mark_eV": -9.2}, "Zn 3d": {"electrons_per_atom": 9.9, "centre_eV": -4.22, "lower_mark_eV": -4.9, "upper_mark_eV": -1.6}, "Ti 3d": {"electrons_per_atom": 2.0, "centre_eV": -2.74, "lower_mark_eV": -4.1, "upper_mark_eV": -1.1}, "O 2p": {"electrons_per_atom": 5.1, "centre_eV": -2.05, "lower_mark_eV": -4.1, "upper_mark_eV": -0.5}}, "shares_within_0.3_eV_of_the_valence_band_top_percent": {"O 2p": 88, "Zn 3d": 8, "Ti 3d": 1, "Ba 5d": 1, "the rest": 2}, "shares_within_0.3_eV_of_the_conduction_band_bottom_percent": {"Ti 3d": 80, "O 2p": 14, "Ba 5d": 2, "the rest": 4}, "shares_of_the_highest_filled_state_percent": {"O 2p": 88, "Zn 3d": 10, "Ti 3d": 1, "the rest": 2}, "shares_of_the_lowest_empty_state_percent": {"Ti 3d": 83, "O 2p": 13, "Ba 5d": 1, "the rest": 3}}, "ground_state": {"method": "r²SCAN", "program": "our DFT code", "energy_above_hull_meV_per_atom": 78, "magnetic_order": "none"}, "notes_on_the_results": {"notes": ["The highest energy at which Ba 5p holds most of the states is −10.07 eV, and the next band begins 5.10 eV above that."]}, "run_times": {"this_property": ["Our DFT code, r²SCAN single point with density of states, 2 runs (20 atoms, 80 k-points, 640-point k-mesh for the density of states): 41 to 53 s each on 16 vCPUs (AMD EPYC).", "Of these, the runs added for the analysis of the shells (methods run: r²SCAN) used 14 vCPU-minutes.", "Of these, the runs added for the analysis of the band edges (methods run: r²SCAN) used 11 vCPU-minutes.", "A calculation may also rest on runs that weren't added for it."]}}